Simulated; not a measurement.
{"material": "amorphous SiO₂/largely crystalline HfO₂ with an oxide layer of 75% B and 25% Ga", "family": "dipole layers between amorphous silica and largely crystalline hafnia", "design": {"dopant": "B", "codopant": "Ga", "share": 25}, "added_cations_1e14_per_cm2": {"B": 5.44, "Ga": 1.81}, "method": "Learned potentials made this structure. NEP89 quenched the two films, and PET-MAD relaxed them, and then, with every mass set to 25 u, melted the middle of the stack at 5000 K, held it at 3200 K for 4.5 ps, cooled it to 1400 K in 9 ps and then to 100 K, and relaxed it. r²SCAN at 500 eV (PAW, Γ point, dipole correction) then relaxed it for up to 12 steps, towards 0.12 eV/Å. Atoms tagged 0 stayed where the potentials put them, and those tagged 2 moved as one body. The undoped stacks' and crystalline oxides' values were calculated beforehand in the DFT code, with the same PAW files. A threshold shift is the vacuum step of a blank, which is the same stack with a layer of HfO₂, less this stack's.", "check_against_measurements": "This method missed its check: for six elements, differences between mean shifts were 0.32 V off, where 0.25 was allowed and predicting no change gives 0.44. That supports a large change's direction, and not its size. The other quantities are unchecked. No measured shift was compared for B. No measured shift was compared for Ga.", "limits": "There is no silicon channel, gate metal or fixed charge, and the layer was put at the interface by hand. The potentials have no explicit long-range electrostatics. PET-MAD's energies favour large dipoles more than r²SCAN's do, so it probably exaggerates differences between layers. The slab's free faces can set its gap. The melt's height is fixed by an assumed volume for each oxide, which the added thickness mostly repeats.", "note": "This is one small glass. Its step scatters from glass to glass by 0.6 to 1.2 V, depending on the layer, so only the mean of many is a prediction. A state's shares are as the DFT code divides it among the atoms, and another division would give other shares.", "zero_of_the_shifts": "The blank only adds HfO₂ to HfO₂, which should shift nothing, yet its vacuum step lies 0.26 ± 0.05 V from that of the stack with no layer, for an unknown cause. So the zero of these shifts is unsure by about that much, and those from the blank were mostly more negative than the measured ones.", "threshold_shift_of_all_cells_V": {"mean": 0.026, "standard_error": 0.08, "cells": 128, "mean_from_the_stack_with_no_layer": 0.29}, "r2SCAN": {"vacuum_step_hafnia_less_silica_eV": -1.267, "slab_gap_eV": 4.367, "highest_filled_state_shares": {"Si": 0.0, "O": 0.94, "Hf": 0.05, "B": 0.0, "Ga": 0.0}, "lowest_empty_state_shares": {"Si": 0.01, "O": 0.43, "Hf": 0.56, "B": 0.0, "Ga": 0.0}, "threshold_shift_V": -0.349, "largest_force_left_eV_per_angstrom": 0.219, "dopants": {"B": {"effective_coordination_number": 2.65, "oxygen_bond_angstrom": 1.334, "share_of_its_oxygens_on_Si": 0.44, "share_of_its_oxygens_on_Hf": 0.31}, "Ga": {"effective_coordination_number": 3.81, "oxygen_bond_angstrom": 1.834, "share_of_its_oxygens_on_Si": 0.43, "share_of_its_oxygens_on_Hf": 0.0}}, "Si_O_Si_bridges": 41, "oxygens_on_one_Si": 14, "O_O_bonds": 0}, "structure_from_the_learned_potentials": {"cell_angstrom": [10.5, 10.5, 29.0], "elements": "Si O Si O O O O O O Si O O O O Si Si O Si O Si O O O O Si O Si Si O O Si O O Si Si Si O O O Si O Si O O O Si Si Si Si O O O O O O O O O O O Si Si O O Si O O Si O O O O Hf O O O O O O O O O O O Hf Hf Hf O Hf O O O O O Hf Hf O O Hf O Hf O O O Hf O O O O Hf Hf O O Hf O O O O Hf Hf O O Hf Hf O O Hf O O Hf O O O Hf Hf O O O Hf O Hf O Hf O B O O B O B O O B O B O Ga O O B Ga O O O", "tags": "11101010110010101110000110000110000010011010110111100110111000100001110011112122211211121222111221212222121122212221211121121112211112211221222211111111111111111111", "positions_angstrom": [[4.298, 9.671, 11.835], [10.094, 1.424, 10.429], [2.654, 7.526, 13.058], [9.895, 1.526, 6.372], [10.23, 6.354, 11.626], [2.95, 8.216, 5.65], [5.973, 6.034, 14.24], [3.954, 6.67, 9.075], [7.824, 2.991, 10.115], [9.138, 2.632, 11.032], [7.539, 0.433, 5.604], [5.524, 9.154, 5.575], [3.961, 3.45, 19.553], [8.316, 4.594, 8.016], [7.474, 9.4, 11.645], [4.426, 3.384, 8.898], [3.292, 2.866, 12.889], [7.295, 4.268, 9.225], [2.004, 2.238, 10.68], [0.412, 2.685, 6.915], [1.203, 8.597, 7.561], [1.874, 0.763, 8.54], [1.94, 2.366, 6.499], [6.108, 7.732, 9.619], [6.694, 6.824, 10.834], [10.326, 4.081, 6.35], [7.068, 9.426, 6.045], [8.041, 10.284, 8.645], [0.317, 2.795, 8.544], [5.893, 9.525, 12.173], [2.562, 2.428, 14.286], [9.375, 7.399, 7.596], [2.1, 6.208, 7.144], [9.219, 7.242, 5.978], [4.06, 9.236, 6.305], [2.875, 1.327, 7.35], [3.52, 2.959, 15.494], [3.12, 4.274, 8.57], [8.546, 5.795, 5.653], [5.948, 6.871, 15.66], [8.229, 9.903, 12.95], [1.636, 7.568, 6.372], [7.793, 7.811, 11.483], [5.764, 4.244, 8.545], [5.55, 6.423, 11.907], [3.436, 2.207, 11.435], [8.265, 1.59, 6.481], [4.596, 8.123, 9.222], [0.848, 6.973, 10.658], [4.482, 3.005, 10.479], [7.665, 10.167, 10.213], [0.289, 7.352, 5.445], [3.415, 0.221, 6.306], [7.377, 5.497, 10.27], [3.982, 9.017, 10.398], [9.588, 9.929, 8.309], [4.958, 6.245, 16.783], [3.949, 0.713, 11.676], [8.845, 2.303, 12.583], [7.849, 1.303, 8.059], [10.303, 8.498, 8.359], [2.657, 5.803, 8.619], [1.381, 5.899, 9.591], [7.112, 9.356, 7.677], [8.732, 4.411, 6.472], [4.313, 8.902, 7.856], [8.168, 8.371, 5.444], [0.964, 1.724, 9.565], [3.442, 8.963, 13.012], [0.103, 8.186, 9.905], [4.19, 2.051, 7.995], [7.878, 3.098, 5.979], [5.192, 2.041, 16.016], [7.769, 3.106, 19.255], [4.406, 6.262, 19.664], [0.786, 0.642, 19.976], [0.72, 4.277, 23.555], [6.49, 3.541, 15.248], [4.222, 4.278, 23.555], [0.722, 9.526, 23.556], [9.474, 1.868, 21.546], [2.864, 8.857, 18.648], [1.092, 3.013, 14.298], [7.722, 9.525, 23.555], [5.975, 2.286, 19.356], [2.283, 2.289, 19.571], [6.271, 7.303, 19.512], [4.223, 9.526, 23.555], [2.2, 7.084, 19.385], [5.973, 9.843, 21.736], [5.97, 1.87, 21.546], [9.473, 9.843, 21.735], [8.936, 7.321, 14.894], [6.012, 0.926, 17.743], [9.474, 6.841, 19.19], [2.471, 8.376, 23.126], [4.219, 7.086, 23.493], [4.37, 0.763, 19.893], [9.473, 3.126, 23.128], [6.107, 0.977, 14.647], [4.222, 5.711, 22.025], [7.724, 4.277, 23.556], [7.724, 7.084, 23.496], [4.224, 1.836, 23.503], [7.648, 10.0, 18.167], [2.472, 4.595, 21.737], [5.703, 8.383, 15.154], [9.594, 5.056, 18.012], [9.473, 4.59, 21.733], [5.972, 3.126, 23.129], [9.473, 8.375, 23.127], [7.661, 5.934, 19.854], [0.722, 7.084, 23.5], [4.224, 0.464, 22.03], [2.466, 7.122, 21.542], [2.453, 1.01, 18.109], [0.723, 1.835, 23.501], [0.339, 5.273, 15.837], [4.172, 4.948, 18.058], [6.994, 9.784, 14.551], [2.474, 1.873, 21.548], [5.743, 8.902, 18.407], [9.425, 2.042, 19.46], [2.472, 3.128, 23.13], [7.592, 0.678, 19.891], [9.551, 0.48, 18.09], [0.928, 10.044, 18.164], [5.974, 4.594, 21.738], [5.973, 7.119, 21.544], [4.195, 10.217, 18.183], [3.92, 0.232, 16.202], [0.57, 3.133, 19.229], [9.482, 7.533, 17.233], [7.724, 0.461, 22.028], [0.722, 5.713, 22.026], [2.385, 5.69, 17.994], [8.023, 8.39, 19.346], [7.722, 1.834, 23.498], [0.724, 0.463, 22.029], [0.511, 8.29, 19.118], [7.724, 5.71, 22.026], [9.476, 7.119, 21.544], [5.972, 8.376, 23.126], [2.473, 9.847, 21.738], [5.114, 6.286, 13.204], [0.652, 5.942, 19.999], [7.929, 9.818, 16.237], [8.614, 7.293, 16.223], [2.111, 7.389, 11.533], [2.618, 0.116, 15.633], [7.332, 6.854, 16.569], [1.412, 7.373, 14.043], [9.983, 5.073, 11.973], [3.772, 6.408, 13.447], [10.248, 5.178, 16.945], [2.434, 0.804, 14.46], [9.909, 3.065, 13.83], [5.414, 3.354, 17.611], [9.818, 4.916, 13.336], [7.7, 3.263, 15.307], [10.436, 6.432, 14.401], [9.991, 4.053, 11.085], [1.63, 9.936, 16.267], [8.927, 2.98, 15.415]]}, "structure_after_r2SCAN": {"cell_angstrom": [10.5, 10.5, 29.0], "elements": "Si O Si O O O O O O Si O O O O Si Si O Si O Si O O O O Si O Si Si O O Si O O Si Si Si O O O Si O Si O O O Si Si Si Si O O O O O O O O O O O Si Si O O Si O O Si O O O O Hf O O O O O O O O O O O Hf Hf Hf O Hf O O O O O Hf Hf O O Hf O Hf O O O Hf O O O O Hf Hf O O Hf O O O O Hf Hf O O Hf Hf O O Hf O O Hf O O O Hf Hf O O O Hf O Hf O Hf O B O O B O B O O B O B O Ga O O B Ga O O O", "tags": "11101010110010101110000110000110000010011010110111100110111000100001110011112122211211121222111221212222121122212221211121121112211112211221222211111111111111111111", "positions_angstrom": [[4.211, 9.726, 11.792], [10.099, 1.494, 10.469], [2.632, 7.584, 13.063], [9.895, 1.526, 6.372], [10.261, 6.44, 11.662], [2.95, 8.216, 5.65], [5.898, 6.19, 14.56], [3.954, 6.67, 9.075], [7.815, 3.033, 10.118], [9.122, 2.701, 11.048], [7.539, 0.433, 5.604], [5.524, 9.154, 5.575], [3.506, 3.75, 19.342], [8.316, 4.594, 8.016], [7.421, 9.451, 11.638], [4.426, 3.384, 8.898], [3.328, 3.028, 12.817], [7.283, 4.305, 9.227], [2.02, 2.282, 10.654], [0.412, 2.685, 6.915], [1.203, 8.597, 7.561], [1.874, 0.763, 8.54], [1.94, 2.366, 6.499], [6.03, 7.773, 9.772], [6.686, 6.848, 10.944], [10.326, 4.081, 6.35], [7.068, 9.426, 6.045], [8.041, 10.284, 8.645], [0.317, 2.795, 8.544], [5.804, 9.509, 12.132], [2.381, 2.795, 14.123], [9.375, 7.399, 7.596], [2.1, 6.208, 7.144], [9.219, 7.242, 5.978], [4.06, 9.236, 6.305], [2.875, 1.327, 7.35], [3.275, 3.308, 15.378], [3.12, 4.274, 8.57], [8.546, 5.795, 5.653], [5.94, 7.223, 15.837], [8.067, 10.077, 12.943], [1.636, 7.568, 6.372], [7.802, 7.873, 11.52], [5.764, 4.244, 8.545], [5.707, 6.411, 12.157], [3.445, 2.274, 11.415], [8.265, 1.59, 6.481], [4.553, 8.14, 9.241], [0.89, 6.987, 10.656], [4.521, 3.023, 10.469], [7.636, 10.189, 10.203], [0.289, 7.352, 5.445], [3.415, 0.221, 6.306], [7.328, 5.547, 10.27], [3.881, 9.082, 10.355], [9.588, 9.929, 8.309], [5.18, 6.646, 17.212], [3.931, 0.78, 11.69], [8.794, 2.391, 12.598], [7.849, 1.303, 8.059], [10.303, 8.498, 8.359], [2.657, 5.803, 8.619], [1.376, 5.896, 9.588], [7.112, 9.356, 7.677], [8.732, 4.411, 6.472], [4.313, 8.902, 7.856], [8.168, 8.371, 5.444], [0.964, 1.74, 9.57], [3.338, 9.061, 12.977], [0.151, 8.206, 9.903], [4.19, 2.051, 7.995], [7.878, 3.098, 5.979], [4.914, 2.287, 15.85], [7.404, 3.397, 19.007], [3.964, 6.499, 19.582], [0.357, 0.965, 19.772], [0.329, 4.601, 23.354], [6.535, 3.564, 15.33], [3.831, 4.601, 23.354], [0.33, 9.85, 23.355], [9.082, 2.192, 21.345], [2.469, 9.072, 18.327], [1.025, 3.579, 13.87], [7.331, 9.849, 23.354], [5.628, 2.561, 19.17], [1.852, 2.519, 19.341], [5.867, 7.511, 19.204], [3.832, 9.849, 23.354], [1.872, 7.371, 19.226], [5.581, 10.167, 21.535], [5.579, 2.194, 21.345], [9.082, 10.166, 21.534], [9.008, 7.746, 14.868], [5.623, 1.203, 17.548], [9.142, 7.307, 19.115], [2.08, 8.699, 22.925], [3.827, 7.409, 23.292], [3.939, 1.075, 19.679], [9.082, 3.45, 22.927], [5.656, 1.229, 14.355], [3.831, 6.034, 21.824], [7.333, 4.6, 23.355], [7.333, 7.408, 23.295], [3.832, 2.16, 23.302], [7.256, 10.292, 18.005], [2.08, 4.919, 21.536], [5.485, 8.619, 15.184], [9.23, 5.669, 17.766], [9.082, 4.914, 21.532], [5.581, 3.449, 22.928], [9.082, 8.699, 22.926], [7.334, 6.269, 19.686], [0.331, 7.408, 23.299], [3.832, 0.787, 21.829], [2.075, 7.445, 21.341], [1.988, 1.21, 17.908], [0.332, 2.159, 23.3], [0.148, 5.458, 15.717], [3.825, 5.202, 17.95], [6.642, 10.091, 14.389], [2.083, 2.197, 21.347], [5.354, 9.251, 18.313], [9.068, 2.334, 19.253], [2.081, 3.451, 22.929], [7.186, 0.996, 19.687], [9.144, 0.784, 17.912], [0.442, 10.212, 17.919], [5.582, 4.917, 21.537], [5.582, 7.442, 21.343], [3.765, 10.495, 17.998], [3.527, 0.552, 16.021], [0.18, 3.431, 18.919], [9.436, 8.405, 17.196], [7.332, 0.784, 21.827], [0.33, 6.036, 21.825], [2.119, 6.056, 17.722], [7.604, 8.71, 19.209], [7.331, 2.158, 23.297], [0.332, 0.787, 21.828], [0.222, 8.671, 19.257], [7.333, 6.034, 21.825], [9.084, 7.442, 21.343], [5.581, 8.7, 22.925], [2.082, 10.171, 21.538], [5.146, 6.397, 13.413], [0.298, 6.237, 19.783], [7.561, 10.264, 16.049], [8.654, 7.942, 16.157], [2.182, 7.33, 11.521], [2.21, 0.454, 15.48], [7.39, 7.462, 16.567], [1.357, 7.438, 13.994], [9.843, 5.197, 11.976], [3.796, 6.55, 13.537], [10.022, 5.522, 16.809], [1.994, 1.223, 14.356], [9.792, 3.297, 13.793], [5.053, 3.636, 17.441], [9.443, 5.133, 13.306], [7.744, 3.315, 15.422], [10.292, 6.627, 14.275], [9.931, 4.152, 11.122], [1.241, 10.202, 16.044], [8.992, 3.083, 15.464]]}, "run_times": ["melt and quench of 2 cells with the learned potential PET-MAD, 64 runs (164 atoms): 2,203 to 5,410 s each on 4 vCPUs (AMD EPYC, Intel Xeon).", "r²SCAN relaxation, 128 runs (164 atoms): 99 to 746 s each on 16 vCPUs (AMD EPYC, Intel Xeon).", "HSE06 single point, 4 runs (164 atoms): 382 to 985 s each on 16 vCPUs (AMD EPYC, Intel Xeon)."]}